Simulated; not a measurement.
{"molecule": "Zr(vinyl)(OMe)3", "what": "The cross section and rate for the ionisation of trimethoxo(vinyl)zirconium by electrons, with its polarisability, in the gas", "formula": "C5H12O3Zr", "ligands": {"vinyl": "vinyl", "OMe": "methoxo"}, "about": "Each species is calculated as one molecule in vacuum, in its lowest form found. Molecules are chosen to fill series, and some have never been made.", "series": ["The ions of M(vinyl)(OMe)3, in the gas", "The ions of Zr(OMe)3X, in the gas", "The ions of Zr(vinyl)X3, in the gas", "The ions of Zr(vinyl)₄₋ₙ(OMe)ₙ, in the gas"], "method": {"structure": "The lowest form found of the neutral, a singlet, from starts that the learned potential OrbMol-v2 proposed. It was relaxed in ωB97X-D3(BJ), in PySCF.", "cross_section": "The binary-encounter-Bethe (BEB) model of Kim and Rudd (Phys. Rev. A 50, 3954), a formula with no fitted constant, on the binding and kinetic energies of Hartree–Fock orbitals from PySCF 2.15.1. Those are in def2-TZVP. The level with the largest share (99%) of the orbital that ωB97X-D3(BJ)'s ion lacks is moved to ωB97M-V's vertical ionisation energy, as is any that lies above that, and the others keep Hartree–Fock's energies, which are often too deep. The rates depend strongly on those levels, so they're rougher than the peak. It's the total over all the ions that a collision gives, but leaves out excitation followed by autoionisation. Orbitals of like energies are listed together. Atoms beyond Ne have that basis uncontracted, and SBKJC core potentials, after Huo and Kim (Chem. Phys. Lett. 319, 576). Ionisation from those cores is left out.", "on_G₀W₀'s_levels": "The same sum, on ωB97X-D3(BJ)'s orbitals in that basis, with their binding energies from PySCF's G₀W₀ (density-fitted, by analytic continuation), and with no level moved. Each estimates a band of the photoelectron spectrum, without spin–orbit coupling, though beyond about 20 eV a real band often breaks up into satellites. Levels that DFT puts deeper than 40 eV only keep DFT's energies, and are marked so. A level's make-up is Löwdin's, in the free atoms' orbitals.", "dipole_and_polarisability": "ωB97M-V without its VV10 term, in PySCF, with all electrons in x2c-TZVPPall and diffuse functions. The polarisability is the electronic part alone, from the dipole in small static fields."}, "checks_against_measurements": ["On 1 measured peak cross section of a transition metal's compound, BEB on Hartree–Fock's levels is off by 0.30 Å² (2.0%), but that is too few to judge. BEB on G₀W₀'s levels is off by 9.7%.", "The rates, and the cross sections away from the peak, aren't checked.", "On 23 measured first photoelectron bands of transition metals' compounds (mostly closed shells), G₀W₀ is off by a mean of 0.25 eV (2.6%) and at most 0.7 eV, which passes the limit of 5% that was set beforehand. Their deeper levels aren't checked.", "On 16 measured polarisabilities (of hydrides, halides, three metallocenes and OsO4), ωB97M-V is off by a mean of 0.31 Å³ (3.6%), which passes the limit of 6% that was set beforehand, as do its trends. It had no case like this one, so this counts as unchecked."], "vertical_ionisation_energy_eV": {"ωB97M-V": 9.07, "PBE0-D3(BJ)": 8.76, "r²SCAN-D4": 8.4, "B2GP-PLYP-D3(BJ)": 8.95}, "Hartree–Fock_orbitals_[binding_eV,kinetic_eV,electrons]": [[9.6, 26.0, 2], [10.4, 34.4, 2, "moved to the ionisation energy"], [11.7, 53.9, 2], [12.0, 49.8, 6], [12.5, 46.7, 4], [14.4, 32.6, 2], [16.2, 27.7, 2], [16.4, 43.9, 4], [16.7, 35.5, 8], [17.0, 42.4, 2], [17.0, 46.0, 4], [20.1, 33.3, 2], [24.5, 44.0, 6], [27.1, 40.4, 2], [35.1, 70.0, 6], [41.9, 41.9, 4], [42.3, 42.3, 2], [68.9, 27.7, 2], [306.0, 436.0, 10], [558.7, 794.4, 6]], "BEB_cross_section_Å²": {"10 eV": 0.211, "12 eV": 0.901, "15 eV": 2.92, "20 eV": 7.12, "30 eV": 14.0, "50 eV": 20.0, "70 eV": 21.7, "100 eV": 21.5, "200 eV": 17.6, "500 eV": 10.6, "1000 eV": 6.47}, "its_peak": {"eV": 81, "Å²": 21.8}, "BEB_rate_coefficient_for_Maxwellian_electrons_m³_per_s": {"kT = 2 eV": {"value": 5.3e-16, "with_the_methods'_highest_and_lowest_ionisation_energies": [5.3e-16, 6.5e-16]}, "kT = 3 eV": {"value": 4.1e-15, "with_the_methods'_highest_and_lowest_ionisation_energies": [4.1e-15, 4.6e-15]}, "kT = 5 eV": {"value": 2.7e-14, "with_the_methods'_highest_and_lowest_ionisation_energies": [2.7e-14, 2.8e-14]}, "kT = 10 eV": {"value": 1.4e-13, "with_the_methods'_highest_and_lowest_ionisation_energies": [1.4e-13, 1.5e-13]}}, "on_G₀W₀'s_levels": {"G₀W₀_levels_[binding_eV,kinetic_eV,electrons,make-up]": [[9.3, 36.3, 2, "54% C 2p"], [9.5, 31.1, 2, "87% C 2p"], [10.2, 57.8, 2, "76% O 2p"], [10.6, 51.5, 6, "64% O 2p"], [11.2, 48.5, 4, "55% O 2p"], [13.1, 33.1, 2, "64% C 2p, 29% H 1s"], [14.8, 28.0, 2, "65% C 2p, 27% H 1s"], [15.1, 42.4, 4, "40% C 2p, 34% O 2p"], [15.3, 33.9, 8, "47% C 2p, 24% O 2p"], [15.4, 44.9, 4, "42% O 2p, 30% C 2p"], [15.4, 50.2, 2, "51% O 2p, 25% C 2p"], [17.9, 34.1, 2, "32% H 1s, 32% C 2p"], [21.8, 46.0, 6, "35% C 2s, 31% H 1s"], [23.2, 41.1, 2, "65% C 2s"], [29.9, 70.8, 6, "61% O 2s"], [36.9, 41.1, 6, "92% Zr 4p"], [60.5, 27.8, 2, "96% Zr 4s", "DFT's"], [280.0, 435.5, 10, "99% C 1s", "DFT's"], [522.5, 793.8, 6, "100% O 1s", "DFT's"]], "BEB_cross_section_Å²": {"10 eV": 0.186, "12 eV": 1.43, "15 eV": 3.89, "20 eV": 9.28, "30 eV": 16.9, "50 eV": 23.5, "70 eV": 25.1, "100 eV": 24.7, "200 eV": 19.9, "500 eV": 11.9, "1000 eV": 7.24}, "its_peak": {"eV": 78, "Å²": 25.2}, "BEB_rate_coefficient_for_Maxwellian_electrons_m³_per_s": {"kT = 2 eV": 7.1e-16, "kT = 3 eV": 5.5e-15, "kT = 5 eV": 3.4e-14, "kT = 10 eV": 1.7e-13}, "agreement": "Its first level, at 9.26 eV, is 2% above ωB97M-V's vertical ionisation energy. Its peak is 15% above that on Hartree–Fock's levels, and its rate at kT = 3 eV is 33% above theirs."}, "in_ωB97M-V": {"dipole_moment_D": 2.04, "mean_polarisability_Å³": 18.3}, "atoms_in_ωB97X-D3(BJ)_Å": "Zr 0.000 0.000 0.000; C -2.242 -1.228 1.794; C -1.217 -0.358 1.843; H -2.883 -1.455 2.659; H -2.501 -1.769 0.872; H -1.050 0.126 2.819; C -1.252 -1.888 -2.424; O -0.788 -1.125 -1.350; H -1.573 -1.238 -3.257; H -0.464 -2.566 -2.795; H -2.116 -2.501 -2.113; C 3.152 -0.840 0.598; O 1.811 -0.494 0.420; H 3.804 0.045 0.483; H 3.464 -1.598 -0.142; H 3.312 -1.257 1.607; C -0.188 3.209 -0.820; O -0.143 1.874 -0.412; H 0.821 3.657 -0.805; H -0.590 3.293 -1.845; H -0.836 3.795 -0.146", "run_times": ["ωB97X-D3(BJ) relaxations of a neutral species, with its vibrations, and its single points in four functionals and with spin–orbit coupling, and its ions at that structure, its Hartree–Fock orbitals and its dipole in small fields, in PySCF (21 atoms): 1,742 s on 8 vCPUs (AMD EPYC).", "ωB97X-D3(BJ) single points of a neutral and its cation, with the neutral's Hartree–Fock orbitals and G0W0 levels, in PySCF (21 atoms): 256 s on 8 vCPUs (AMD EPYC)."]}